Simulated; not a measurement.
{"formula": "MnFeAs", "space_group": "P-62m", "property": "relaxed structure and formation energy", "method": {"name": "r²SCAN", "program": "dft", "known_error": "On magnetic metals in our tests, it missed measured formation enthalpies by 0.08 eV per atom and volumes by 2% on average. Its competing phases and elements may have used one too. Put on one zero, their energies agreed within 0.13 meV per atom in nine of ten, but about one magnetic run in fifty ended in another state."}, "notes": ["A learned potential took the relaxation's first steps, and DFT finished it. No distortion of lower symmetry was looked for, except any that an order of spins or orbitals brings, so the crystal may be unstable against one.", "The hull is built from a list of measured and predicted phases of these elements, in the same method. Most of those were relaxed by a learned potential and then loosely by DFT, which in a few left the potential's cell as it was.", "In our tests the cohesive energies of 22 transition metals missed by 0.4 eV per atom on average, and a compound carries its elements' errors in proportion.", "The states at the Fermi level are averaged over about 0.1 eV.", "A label such as As1 counts that element's sites, in the structure's order.", "A real form can lie above another if it is made at high pressure or temperature. DFT can also misrank two forms, as r²SCAN puts rutile above anatase, and hcp Co above bcc.", "r²SCAN puts the magnetic metals Cr, Fe and Co too low in energy beside many of their compounds, so one that has been made can seem unstable, most of all where that element is among its competing phases. In our tests, the formation energies of CoSb, Co₂P, Zr₂Co, HfCo₂, FeGe, FeSi and Cr₃Si lay about 0.1 to 0.2 eV per atom above measured ones, but those of Pt's alloys with Cr or Fe (CrPt₃, FePt, FePt₃ and Fe₃Pt) lay about as far below.", "r²SCAN can give a metal moments that are too large, or that the real one lacks, and can choose the wrong order.", "r²SCAN's large moments on Mn made several metals' volumes over 5% too large in our tests."], "caution": "Some of these results are doubtful; see the notes after them.", "structure": {"cell": {"a": 6.273, "c": 3.738}, "sites": [["Mn", "3f", 0.4062, 0, 0], ["Fe", "3g", 0.7568, 0, 0.5], ["As", "1a", 0, 0, 0], ["As", "2d", "1/3", "2/3", 0.5]], "relaxed_in": "r²SCAN", "before_relaxation": {"source": "a measured one from the Crystallography Open Database", "space_group": "P-62m", "cell": {"a": 6.263, "c": 3.544}, "sites": [["Mn", "3f", 0.41, 0, 0], ["Fe", "3g", 0.7443, 0, 0.5], ["As", "1a", 0, 0, 0], ["As", "2d", "1/3", "2/3", 0.5]]}}, "values": {"formation_energy_eV_per_atom": -0.206, "energy_above_hull_meV_per_atom": 91, "cohesive_energy_eV_per_atom": 3.79, "band_gap_eV": 0.0, "states_at_fermi_level_per_eV_per_atom": 0.4, "unenhanced_sommerfeld_coefficient_mJ_per_K2_per_mol_of_atoms": 0.93, "density_g_per_cm3": 7.26, "volume_Å3_per_atom": 14.15, "magnetic_order": "antiferromagnetic", "kind_of_order_is_decided_in_this_method": true, "net_moment_μB_per_formula_unit": 0.0, "dimensions_of_bonding": 3, "is_polar": false, "nearest_neighbours_Å": {"Fe–As": 2.41, "Mn–As": 2.55}, "neighbours": {"Mn": "5 As (1 at 2.55 and 4 at 2.67 Å) and 6 Fe (2 at 2.89 and 4 at 2.90 Å)", "Fe": "4 As (2 at 2.41 and 2 at 2.42 Å), 2 Fe at 2.64 Å and 6 Mn (2 at 2.89 and 4 at 2.90 Å) [FeAs₄ tetrahedron, angles 97 to 115°]", "As1": "6 Fe at 2.41 Å and 3 Mn at 2.55 Å [AsFe₆Mn₃ tricapped trigonal prism]", "As2": "3 Fe at 2.42 Å and 6 Mn at 2.67 Å [AsFe₃Mn₆ tricapped trigonal prism]"}, "shortest_distances_of_other_pairs_Å": {"Mn–Mn": 3.3}, "lowest_mixture_of_other_formulas": [{"formula": "MnAs", "space_group": "P6_3/mmc", "share_of_atoms": 0.667, "formation_energy_eV_per_atom": -0.446, "structure_is_from": "the Materials Project"}, {"formula": "Fe", "share_of_atoms": 0.333}], "energy_above_that_mixture_meV_per_atom": 91}, "measured": ["Measured at an unlisted temperature: a = 6.263 Å and c = 3.544 Å (Journal of Alloys and Compounds 317, 274, 2001; COD 1526829). The relaxed volume is 5.8% larger. In the measured cell, the relaxed fractional coordinates put every atom within 0.08 Å of its measured place.", "Measured: volume 13.38 Å³/atom (diffraction)."], "notes_on_the_results": {"notes": ["Its volume ends 6% larger than in the measured structure from which it began, which is beyond the usual error.", "The formation energy is relative to antiferromagnetic δ-Mn (lower in r²SCAN than its usual form), ferromagnetic bcc Fe and black As (not its usual form).", "Another structure of this formula, one from the Materials Project in space group P4/nmm, lies 84 meV per atom below the crystal. That structure has a formation energy of −0.291 eV per atom and 14.6 Å³ per atom, and is listed with 6 atoms in its primitive cell. On its own mesh of k-points, that structure's gap is zero in r²SCAN (a full calculation may find another magnetic order, and a gap that differs by about 1 eV). The Materials Project or the COD lists a sample in that space group.", "A non-collinear magnetic order, of which none was calculated, is likely to be lower.", "In its magnetic order, a distortion strains the crystal by up to 1.0% and shifts atoms by up to 0.10 Å, which is averaged out in the structure that is given."]}, "run_times": {"relaxation_and_ground_state": ["r²SCAN single point, 17 runs (spin-polarised): from 14 s (9 atoms, 112 k-points) to 7.7 min (18 atoms, 480 k-points) on 4 vCPUs, summing to 17 min.", "r²SCAN single point, 12 runs (spin-polarised): from 8 s (18 atoms, 6×6×6 k-mesh, light settings) to 44 s (18 atoms, 480 k-points) on 16 vCPUs, summing to 4.5 min.", "r²SCAN relaxation, 12 runs (spin-polarised): from 47 s (9 atoms, 360 k-points, 3 steps) to 4.8 min (18 atoms, 150 k-points, 8 steps) on 4 vCPUs, summing to 20 min.", "r²SCAN relaxation, 3 runs (18 atoms, spin-polarised): from 35 s (180 k-points, 7 steps) to 1.8 min (180 k-points, 11 steps) on 16 vCPUs (AMD EPYC), summing to 3.3 min.", "r²SCAN single point, 4 runs (spin-polarised): from 53 s (9 atoms, 432 k-points, light settings) to 8.1 min (18 atoms, 396 k-points) on 4 vCPUs, summing to 13 min.", "r²SCAN single point with band energies (18 atoms, 480 k-points, bands at 180 k-points, spin-polarised): 7 s on one H100 GPU.", "Together these used 5.4 vCPU-hours and 7 s of an H100."]}}